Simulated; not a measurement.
{"formula": "KPrTiO4", "space_group": "P4/nmm", "property": "Bader charges", "method": {"name": "r²SCAN, with Bader's analysis of the density", "program": "our DFT code", "known_error": "In our tests on ten compounds of lanthanides with 4f in the core, our DFT code's charge on the lanthanide was 0.03 to 0.08 e higher than VASP's, and no other element's differed by more."}, "notes": ["Sites are numbered by element in the order of the structure's list, and are given only where an element's atoms differ by 0.05 e or more.", "A Bader charge is not an oxidation state: in a salt it's usually smaller, and in an alloy it also counts how the atoms share the space.", "Our own script averages the atoms' charges, and gives any maximum of the density on a bond between two like atoms of a non-metal or metalloid to those atoms.", "The remaining notes are on the crystal's structure and ground state.", "Pr is calculated as trivalent, with its 4f electrons held in the core, so their moment and levels are left out. Its PAW file is pslibrary's, regenerated with an added f projector that was set by agreement with VASP.", "Pr's filled 4f level can really lie above the anions' bands, and narrow the gap greatly.", "The gap in r²SCAN is usually too narrow, unless a real 4f level lies inside it."], "structure": {"origin_choice": 2, "cell": {"a": 3.817, "c": 13.457}, "sites": [["K", "2c", 0.25, 0.25, 0.0927], ["Pr", "2c", 0.25, 0.25, 0.3948], ["Ti", "2c", 0.25, 0.25, 0.7573], ["O", "2c", 0.25, 0.25, 0.5694], ["O", "2c", 0.25, 0.25, 0.8867], ["O", "4f", 0.75, 0.25, 0.2741]], "relaxed_in": "r²SCAN", "starting_structure": "a guess, made by putting other elements into another crystal's structure, and relaxing or resizing it with learned potentials"}, "values": {"mean_charges_e": {"K": 0.84, "Pr": 2.18, "Ti": 2.27, "O": -1.32}, "charges_of_unlike_sites_e": {"O1": -1.45, "O2": -1.2, "O3": -1.32}, "mean_basin_volumes_Å3": {"K": 18.4, "Pr": 16.7, "Ti": 7.0, "O": 14.0}}, "ground_state": {"method": "r²SCAN", "program": "our DFT code", "energy_above_hull_meV_per_atom": 0, "magnetic_order_without_4f_moments": "none"}, "run_times": {"this_property": ["Our DFT code, r²SCAN single point with Bader charges (14 atoms, 196 k-points): 23 s on 4 vCPUs (Intel Xeon)."]}}